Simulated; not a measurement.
{"material": "Cu(001) on N-ended Ta₂N(11−21) (ε-Fe₂N structure)", "family": "metal films on conducting carbides and nitrides", "design": {"metal": "Cu(001)", "substrate": "Ta2N(11-21):N"}, "interface": "Cu(001) on N-ended Ta₂N(11−21) (ε-Fe₂N structure)", "metal_structure": "fcc", "model": "A clean film on a clean face, at 0 K. It is strained to a common cell with at least six of its atoms to a layer, and never to a smaller one or a multiple of that, even where the two lattices match, so it usually meets the face at many different sites. The work of adhesion is the work to part them, or twice the metal's surface energy if that is less. The contact angle follows from it by the Young–Dupré equation.", "method": "r²SCAN+rVV10 with PAW at 450 eV, in the DFT code. The learned potential PET-MAD searched for the face's reconstruction and the film's placing, and DFT relaxed the lowest that it found, with the ceramic's lower half held and the film's outer layers rigid. There is no dipole correction. Each material's crystal and surface energy, and an insulator's band edges, were calculated once beforehand, and aren't among this design's timed runs.", "check_against_measurements": {"summary": "The work of adhesion was compared with published wetting, mostly read at second hand (Samsonov 1980, Xiao 1996, Nicholas 1998, Frage 2002, and others). Nearly all is of liquid drops, whose works were divided by 0.78, the median ratio of the liquids' measured tensions to the calculated surface energies. Only six pairs on these crystals were scored, too few for a verdict. Changes between Ag, Cu, Co and Ni on TiN were 0.89 J/m² off, against 1.68 for predicting none. The one change of substrate was 2.7 J/m² off, against a single doubtful angle for Co on ZrN, so the least change is supported only for a change of metal. On TiN and TiC, Ag, Cu, Co and Sn came out 0.5 to 1.2 J/m² too high. Pairs that reacted in the laboratory or were disputed were left out, though some are allowed here, such as Co on TiC. The angle was not scored, and the height is unchecked. Those six are all on the rock salt structure. Two that were found later, Cu on Mo₂C and Ag on Ti₂SnC, were missed by 0.1 and 0.2 J/m². The second was calculated to wet fully, so its value is just twice silver's surface energy. The other structures are unchecked, as are films of Sb, Bi and compounds.", "properties": {"work of adhesion": {"bar": "missed, with an error in a change of 1.30 J/m² where at most 0.45 was allowed, on 4 independent changes where 8 were needed", "least_change_taken_as_resolved": "1.5 J/m²"}}}, "warnings": ["This face's ending names its highest atoms, or an ionic crystal's highest cation, which needn't make up its whole outer plane."], "work_of_adhesion_J_per_m2": 2.27, "work_to_part_J_per_m2": 2.27, "work_to_part_before_sides_relax_J_per_m2": 2.59, "work_to_part_by_PET_MAD_J_per_m2": 1.86, "given_back_as_sides_relax_J_per_m2": {"film": 0.07, "ceramic": 0.25}, "contact_angle_degrees": 83, "metal_surface_energy_J_per_m2": 2.02, "ceramic_surface_energy_mean_of_both_faces_J_per_m2": 2.89, "first_layer_above_highest_ceramic_atom_angstrom": 1.5, "first_layer_to_nearest_ceramic_atom": {"Cu–Ta": {"least_angstrom": 2.62, "mean_angstrom": 2.78, "film_atoms": 16, "film_atoms_near_the_least": 15, "near_means_within_angstrom": 0.35}, "Cu–N": {"least_angstrom": 1.92, "mean_angstrom": 2.39, "film_atoms": 16, "film_atoms_near_the_least": 8, "near_means_within_angstrom": 0.35}}, "in_the_top_angstrom_of_a_cell_of_the_bare_face": "4 N and 3 Ta", "area_angstrom2": 102.1, "film_principal_strains": [0.0322, -0.0247], "angle_as_laid_between_film_shortest_in_plane_bond_and_face_shortest_repeat_degrees": 32.6, "k_mesh": [4, 2, 1], "crystals": ["Ta₂N is indexed in P-31m, with a = 5.279 Å, c = 4.921 Å, as DFT relaxed it. It started from the Materials Project's entry mp-1079438, which PET-MAD relaxed first."], "structure_relaxed_by_PET_MAD": {"cell_angstrom": [[7.217, 0.0, 0.0], [2.849, 14.149, 0.0], [0.0, 0.0, 26.095]], "elements": ["Ta", "Ta", "Ta", "Ta", "Ta", "Ta", "N", "N", "Ta", "Ta", "Ta", "Ta", "Ta", "Ta", "N", "N", "N", "N", "Ta", "Ta", "Ta", "Ta", "Ta", "Ta", "N", "N", "Ta", "Ta", "Ta", "Ta", "Ta", "Ta", "N", "N", "N", "N", "Ta", "Ta", "Ta", "Ta", "Ta", "Ta", "N", "N", "Ta", "Ta", "Ta", "Ta", "Ta", "Ta", "N", "N", "N", "N", "Ta", "Ta", "Ta", "Ta", "Ta", "Ta", "N", "N", "Ta", "Ta", "Ta", "Ta", "Ta", "Ta", "N", "N", "N", "N", "Cu", "Cu", "Cu", "Cu", "Cu", "Cu", "Cu", "Cu", "Cu", "Cu", "Cu", "Cu", "Cu", "Cu", "Cu", "Cu", "Cu", "Cu", "Cu", "Cu", "Cu", "Cu", "Cu", "Cu", "Cu", "Cu", "Cu", "Cu", "Cu", "Cu", "Cu", "Cu", "Cu", "Cu", "Cu", "Cu", "Cu", "Cu", "Cu", "Cu", "Cu", "Cu", "Cu", "Cu", "Cu", "Cu", "Cu", "Cu", "Cu", "Cu", "Cu", "Cu", "Cu", "Cu", "Cu", "Cu", "Cu", "Cu", "Cu", "Cu", "Cu", "Cu", "Cu", "Cu"], "positions_angstrom": [[5.106, 4.09, 5.674], [6.53, 11.165, 5.674], [3.019, 6.564, 5.656], [4.444, 13.639, 5.656], [6.937, 1.785, 5.663], [8.361, 8.86, 5.663], [1.862, 1.575, 5.519], [3.287, 8.65, 5.519], [2.045, 3.654, 5.948], [3.469, 10.729, 5.948], [3.994, 1.327, 5.938], [5.418, 8.402, 5.938], [7.42, 6.055, 5.875], [8.844, 13.13, 5.875], [7.181, 3.943, 5.5], [8.605, 11.017, 5.5], [3.555, 4.91, 6.831], [4.979, 11.984, 6.831], [1.729, 1.43, 7.822], [3.154, 8.504, 7.822], [7.042, 3.779, 7.852], [8.466, 10.854, 7.852], [5.095, 6.152, 7.803], [6.52, 13.227, 7.803], [7.208, 5.921, 7.96], [8.632, 12.996, 7.96], [5.968, 0.986, 8.215], [7.393, 8.061, 8.215], [2.098, 5.686, 8.199], [3.522, 12.761, 8.199], [4.06, 3.332, 8.212], [5.484, 10.407, 8.212], [3.608, 6.893, 9.187], [5.033, 13.968, 9.187], [7.47, 2.177, 9.187], [8.894, 9.252, 9.187], [7.054, 5.771, 10.149], [8.507, 12.859, 10.148], [3.656, 1.082, 10.188], [5.072, 8.156, 10.168], [1.702, 3.385, 10.204], [3.136, 10.464, 10.198], [3.828, 3.175, 10.405], [5.267, 10.249, 10.402], [4.06, 5.274, 10.497], [5.545, 12.341, 10.49], [5.966, 2.88, 10.613], [7.404, 9.946, 10.627], [0.7, 0.538, 10.494], [2.079, 7.607, 10.513], [7.552, 4.182, 13.692], [9.13, 11.391, 13.682], [5.578, 6.561, 11.491], [7.083, 13.652, 11.503], [3.665, 2.986, 12.6], [5.068, 10.015, 12.576], [1.681, 5.344, 12.701], [3.216, 12.434, 12.579], [5.769, 0.661, 12.496], [7.094, 7.67, 12.514], [0.654, 0.377, 12.62], [1.953, 7.468, 12.681], [0.872, 2.453, 12.796], [2.228, 9.584, 12.824], [2.73, 0.094, 12.917], [4.002, 7.204, 12.866], [5.906, 4.833, 12.763], [7.427, 11.949, 12.786], [4.236, 1.324, 13.633], [5.534, 8.363, 13.627], [3.767, 5.091, 12.706], [5.271, 12.123, 12.678], [15.26, 14.347, 15.15], [11.655, 14.285, 15.337], [9.824, 16.034, 15.28], [13.302, 16.107, 15.19], [11.617, 17.86, 15.198], [9.762, 19.642, 15.176], [15.152, 17.841, 15.235], [13.377, 19.62, 15.15], [11.491, 21.428, 15.075], [15.13, 21.338, 15.255], [13.22, 23.118, 15.272], [11.155, 24.899, 15.298], [16.715, 23.268, 15.042], [14.729, 24.996, 15.264], [9.934, 12.594, 15.244], [13.568, 12.581, 15.249], [8.182, 12.58, 17.025], [11.807, 12.552, 17.043], [9.871, 14.318, 17.033], [13.53, 14.337, 17.034], [11.635, 16.11, 17.032], [9.759, 17.864, 17.031], [15.234, 16.099, 17.029], [13.355, 17.868, 17.001], [11.507, 19.647, 16.984], [15.123, 19.617, 16.999], [13.224, 21.363, 16.99], [11.29, 23.134, 16.971], [16.865, 21.383, 16.979], [14.938, 23.152, 17.04], [12.983, 24.919, 17.049], [16.591, 24.918, 16.996], [15.358, 14.321, 18.815], [11.75, 14.321, 18.815], [9.85, 16.09, 18.815], [13.459, 16.09, 18.815], [11.56, 17.858, 18.815], [9.661, 19.627, 18.815], [15.168, 17.858, 18.815], [13.269, 19.627, 18.815], [11.37, 21.396, 18.815], [14.978, 21.396, 18.815], [13.079, 23.164, 18.815], [11.18, 24.933, 18.815], [16.687, 23.164, 18.815], [14.788, 24.933, 18.815], [10.04, 12.552, 18.815], [13.649, 12.552, 18.815], [8.236, 12.552, 20.595], [11.845, 12.552, 20.595], [9.946, 14.321, 20.595], [13.554, 14.321, 20.595], [11.655, 16.09, 20.595], [9.756, 17.858, 20.595], [15.263, 16.09, 20.595], [13.364, 17.858, 20.595], [11.465, 19.627, 20.595], [15.073, 19.627, 20.595], [13.174, 21.396, 20.595], [11.275, 23.164, 20.595], [16.782, 21.396, 20.595], [14.883, 23.164, 20.595], [12.984, 24.933, 20.595], [16.592, 24.933, 20.595]]}, "structure_relaxed_by_DFT": {"cell_angstrom": [[7.217, 0.0, 0.0], [2.849, 14.149, 0.0], [0.0, 0.0, 26.095]], "elements": ["Ta", "Ta", "Ta", "Ta", "Ta", "Ta", "N", "N", "Ta", "Ta", "Ta", "Ta", "Ta", "Ta", "N", "N", "N", "N", "Ta", "Ta", "Ta", "Ta", "Ta", "Ta", "N", "N", "Ta", "Ta", "Ta", "Ta", "Ta", "Ta", "N", "N", "N", "N", "Ta", "Ta", "Ta", "Ta", "Ta", "Ta", "N", "N", "Ta", "Ta", "Ta", "Ta", "Ta", "Ta", "N", "N", "N", "N", "Ta", "Ta", "Ta", "Ta", "Ta", "Ta", "N", "N", "Ta", "Ta", "Ta", "Ta", "Ta", "Ta", "N", "N", "N", "N", "Cu", "Cu", "Cu", "Cu", "Cu", "Cu", "Cu", "Cu", "Cu", "Cu", "Cu", "Cu", "Cu", "Cu", "Cu", "Cu", "Cu", "Cu", "Cu", "Cu", "Cu", "Cu", "Cu", "Cu", "Cu", "Cu", "Cu", "Cu", "Cu", "Cu", "Cu", "Cu", "Cu", "Cu", "Cu", "Cu", "Cu", "Cu", "Cu", "Cu", "Cu", "Cu", "Cu", "Cu", "Cu", "Cu", "Cu", "Cu", "Cu", "Cu", "Cu", "Cu", "Cu", "Cu", "Cu", "Cu", "Cu", "Cu", "Cu", "Cu", "Cu", "Cu", "Cu", "Cu"], "positions_angstrom": [[5.106, 4.09, 5.674], [6.53, 11.165, 5.674], [3.019, 6.564, 5.656], [4.444, 13.639, 5.656], [6.937, 1.785, 5.663], [8.361, 8.86, 5.663], [1.862, 1.575, 5.519], [3.287, 8.65, 5.519], [2.045, 3.654, 5.948], [3.469, 10.729, 5.948], [3.994, 1.327, 5.938], [5.418, 8.402, 5.938], [7.42, 6.055, 5.875], [8.844, 13.13, 5.875], [7.181, 3.943, 5.5], [8.605, 11.017, 5.5], [3.555, 4.91, 6.831], [4.979, 11.984, 6.831], [1.729, 1.43, 7.822], [3.154, 8.504, 7.822], [7.042, 3.779, 7.852], [8.466, 10.854, 7.852], [5.095, 6.152, 7.803], [6.52, 13.227, 7.803], [7.208, 5.921, 7.96], [8.632, 12.996, 7.96], [5.968, 0.986, 8.215], [7.393, 8.061, 8.215], [2.098, 5.686, 8.199], [3.522, 12.761, 8.199], [4.06, 3.332, 8.212], [5.484, 10.407, 8.212], [3.608, 6.893, 9.187], [5.033, 13.968, 9.187], [7.47, 2.177, 9.187], [8.894, 9.252, 9.187], [7.048, 5.781, 10.13], [8.498, 12.859, 10.129], [3.676, 1.081, 10.177], [5.09, 8.148, 10.168], [1.723, 3.395, 10.19], [3.152, 10.467, 10.185], [3.835, 3.184, 10.427], [5.265, 10.255, 10.432], [4.069, 5.29, 10.506], [5.541, 12.354, 10.505], [5.973, 2.897, 10.577], [7.399, 9.964, 10.59], [0.715, 0.55, 10.506], [2.091, 7.623, 10.526], [7.578, 4.228, 13.678], [9.138, 11.411, 13.661], [5.601, 6.569, 11.482], [7.1, 13.671, 11.482], [3.684, 3.015, 12.62], [5.096, 10.041, 12.604], [1.716, 5.379, 12.71], [3.229, 12.47, 12.58], [5.749, 0.706, 12.469], [7.086, 7.712, 12.503], [0.655, 0.387, 12.636], [1.966, 7.472, 12.674], [0.849, 2.478, 12.77], [2.22, 9.596, 12.798], [2.73, 0.128, 12.88], [4.018, 7.23, 12.84], [5.931, 4.826, 12.725], [7.45, 11.971, 12.744], [4.249, 1.334, 13.652], [5.553, 8.37, 13.645], [3.79, 5.13, 12.659], [5.285, 12.165, 12.658], [15.253, 14.326, 15.093], [11.63, 14.275, 15.288], [9.817, 16.044, 15.213], [13.262, 16.099, 15.159], [11.64, 17.873, 15.144], [9.737, 19.66, 15.132], [15.116, 17.851, 15.136], [13.333, 19.668, 15.116], [11.473, 21.446, 15.029], [15.095, 21.321, 15.253], [13.221, 23.119, 15.219], [11.125, 24.888, 15.239], [16.714, 23.207, 15.085], [14.732, 24.987, 15.234], [9.934, 12.573, 15.239], [13.555, 12.568, 15.189], [8.168, 12.574, 16.959], [11.8, 12.55, 16.992], [9.852, 14.324, 16.969], [13.523, 14.33, 16.962], [11.613, 16.109, 16.968], [9.745, 17.862, 16.948], [15.225, 16.103, 16.948], [13.352, 17.863, 16.933], [11.484, 19.64, 16.927], [15.111, 19.597, 16.946], [13.201, 21.373, 16.948], [11.282, 23.137, 16.913], [16.846, 21.382, 16.934], [14.914, 23.157, 16.989], [12.967, 24.914, 16.986], [16.58, 24.921, 16.944], [15.349, 14.319, 18.733], [11.741, 14.319, 18.733], [9.842, 16.088, 18.733], [13.45, 16.088, 18.733], [11.551, 17.857, 18.733], [9.652, 19.625, 18.733], [15.159, 17.857, 18.733], [13.26, 19.625, 18.733], [11.361, 21.394, 18.733], [14.969, 21.394, 18.733], [13.07, 23.163, 18.733], [11.171, 24.931, 18.733], [16.678, 23.163, 18.733], [14.779, 24.931, 18.733], [10.031, 12.551, 18.733], [13.64, 12.551, 18.733], [8.227, 12.551, 20.513], [11.836, 12.551, 20.513], [9.936, 14.319, 20.513], [13.545, 14.319, 20.513], [11.646, 16.088, 20.513], [9.747, 17.857, 20.513], [15.254, 16.088, 20.513], [13.355, 17.857, 20.513], [11.456, 19.625, 20.513], [15.064, 19.625, 20.513], [13.165, 21.394, 20.513], [11.266, 23.163, 20.513], [16.773, 21.394, 20.513], [14.874, 23.163, 20.513], [12.975, 24.931, 20.513], [16.584, 24.931, 20.513]]}, "run_times": ["search of a film's placings with PET-MAD (136 atoms): 114 s on 16 vCPUs (AMD EPYC).", "r²SCAN+rVV10 relaxation of a slab, 5 runs (64 to 136 atoms): 37 to 366 s each on 16 vCPUs (AMD EPYC, Intel Xeon)."]}